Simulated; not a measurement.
{"formula": "ZnZrN2", "space_group": "P3m1", "property": "Seebeck coefficient against doping and temperature", "of": {"carriers": "holes"}, "method": {"name": "Boltzmann equation at a constant relaxation time, on HSE06's bands with spin–orbit coupling, as our own script fitted them to its levels and r²SCAN's", "program": "The DFT code and BoltzTraP2 26.3.1"}, "notes": ["BoltzTraP2 interpolated the bands from 495 k-points that symmetry leaves distinct, and misses further points near the edges by about 2 meV.", "Each mass is that of one parabolic band with as many holes and the same conductivity or Seebeck coefficient.", "The values without an axis are for grains of all orientations side by side.", "While one sign of carrier conducts, the coefficient depends on how the relaxation time changes with energy, and not on its length. The second set of values has scattering in proportion to the density of states, which in doped crystals missed measurements by more, nearly always falling short, and sometimes had the wrong sign.", "Doping only moves the Fermi level in the static crystal's bands, which is crude at 10²¹ per cm³. Phonon drag and polarons are left out, and whether the crystal can be so doped or so heated isn't calculated.", "The remaining notes are on the crystal's structure and ground state.", "The gap in r²SCAN is typically 20 to 30% too narrow, by our tests."], "caution": "Some of these results are doubtful; see the notes after them.", "structure": {"cell": {"a": 3.279, "c": 5.274}, "sites": [["Zn", "1a", 0, 0, 0], ["Zr", "1b", "1/3", "2/3", 0.4479], ["N", "1a", 0, 0, 0.6332], ["N", "1c", "2/3", "1/3", 0.1898]], "relaxed_in": "r²SCAN", "starting_structure": "a calculated one from the Materials Project"}, "values": {"net_doping_per_cm3": [1e+18, 1e+19, 1e+20, 1e+21], "seebeck_coefficient_microvolt_per_K": {"300 K": [503, 310, 141, 45], "600 K": [610, 413, 225, 100], "900 K": [687, 490, 298, 152]}, "seebeck_coefficient_with_scattering_by_density_of_states_microvolt_per_K": {"300 K": [408, 224, 94, -32], "600 K": [530, 335, 156, 4], "900 K": [594, 396, 205, 43]}, "seebeck_coefficient_by_axis_microvolt_per_K": {"a": {"300 K": [503, 310, 141, 34], "600 K": [607, 410, 221, 86], "900 K": [677, 479, 287, 138]}, "c": {"300 K": [502, 309, 137, 96], "600 K": [632, 435, 254, 158], "900 K": [741, 544, 354, 204]}}, "conductivity_over_relaxation_time_1e18_per_ohm_m_s": {"300 K": [0.045, 0.45, 4.4, 34], "600 K": [0.042, 0.42, 4.1, 32], "900 K": [0.037, 0.37, 3.6, 30]}, "conductivity_over_relaxation_time_by_axis_1e18_per_ohm_m_s": {"a": {"300 K": [0.059, 0.59, 5.8, 43], "600 K": [0.055, 0.55, 5.4, 38], "900 K": [0.047, 0.47, 4.5, 35]}, "c": {"300 K": [0.017, 0.17, 1.7, 17], "600 K": [0.017, 0.17, 1.7, 18], "900 K": [0.018, 0.18, 1.8, 19]}}, "fermi_level_below_the_valence_band_top_eV": {"300 K": [-0.08, -0.01, 0.07, 0.27], "600 K": [-0.22, -0.1, 0.03, 0.24], "900 K": [-0.4, -0.22, -0.03, 0.21]}, "conductivity_mass_in_electron_masses": {"300 K": [0.62, 0.63, 0.63, 0.82], "600 K": [0.66, 0.67, 0.68, 0.89], "900 K": [0.76, 0.76, 0.78, 0.95]}, "seebeck_mass_in_electron_masses": {"300 K": [1.1, 1.1, 1.2, 1.5], "600 K": [1.2, 1.2, 1.3, 1.8], "900 K": [1.5, 1.5, 1.6, 2.1]}, "highest_power_factor_over_relaxation_time_1e10_W_per_m_K2_s": {"300 K": 8.9, "600 K": 32, "900 K": 69}, "doping_at_that_power_factor_per_cm3": {"300 K": 1e+20, "600 K": 1e+21, "900 K": 1e+21}, "seebeck_coefficient_at_that_power_factor_microvolt_per_K": {"300 K": 124, "600 K": 100, "900 K": 152}, "gap_of_these_bands_eV": 3.19}, "ground_state": {"method": "r²SCAN", "program": "dft", "energy_above_hull_meV_per_atom": 0, "magnetic_order": "none"}, "notes_on_the_results": {"notes": ["The bands are r²SCAN's, corrected by a fit to HSE06's own levels at 72 k-points. Near the edges the fit misses a point that is left out of it by about 3 meV, on average.", "The bands have a gap of 3.19 eV, against a gap of 2.47 eV in r²SCAN with spin–orbit coupling.", "Within 0.3 eV of their top, the valence bands have maxima at Γ (one valley), at Γ (one valley, 0.03 eV lower) and at a point near k = (0.1, 0.09, 0) (6 valleys, 0.28 eV lower). Here k is in the reciprocal axes of the conventional cell. Valleys with a barrier of under 15 meV between them count as one.", "The highest power factor is sought among the dopings of 10¹⁷ to 10²¹ per cm³ that give the coefficient the carriers' own sign, and leave the Fermi level within 0.5 eV of the gap. At 600 and 900 K it is still rising at one of those limits."], "on_the_method": {"known_error": "In our only tests with gaps over 1 eV in r²SCAN, on three oxides and TiCoSb, whose gaps reach 2.2 eV, it fell short of all 14 measured coefficients, typically by a third."}}, "run_times": {"this_property": ["r²SCAN+SOC single point with band energies, 5 runs (4 atoms, 240 k-points): from 11 s (bands at 24 k-points) to 20 s (bands at 94 k-points) on 4 vCPUs (AMD EPYC), summing to 76 s.", "r²SCAN+SOC single point with band energies (4 atoms, 240 k-points, bands at 259 k-points): 10 s on 16 vCPUs (AMD EPYC).", "Gaussian-process model of a hybrid's correction to the bands, 3 runs: 2 to 3 s each on 4 vCPUs, summing to 7 s.", "HSE06+SOC single point with band energies, 2 runs (4 atoms, 144 k-points, light settings): 48 s (bands at 28 k-points) and 69 s (bands at 20 k-points) on 16 vCPUs (AMD EPYC).", "BoltzTraP2, band interpolation and Boltzmann transport (4 atoms, 12 bands, 495 irreducible k-points): 22 s on 4 vCPUs (Intel Xeon).", "BoltzTraP2, band interpolation and search for valleys (4 atoms, 12 bands, 495 irreducible k-points): 11 s on 4 vCPUs (Intel Xeon).", "Together these used 42 vCPU-minutes."]}}